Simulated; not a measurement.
{"formula": "ScF3", "space_group": "Pm-3m", "property": "orbital make-up of the electronic states", "method": {"name": "r²SCAN, with Löwdin's projections of the states", "program": "our DFT code", "known_error": "In our tests on 61 crystals, our DFT code and VASP agreed within 0.05 eV on a centre and 1 point on a share nine times in ten, but another choice of orbitals often changes a share by 10 to 60% of itself, and typically moves a centre by 0.1 eV, or by 0.3 for an early metal's d and 0.7 for a metal's p."}, "notes": ["Our DFT code projects the states on free atoms' orbitals, made orthogonal by Löwdin's method, and our own script averages over energy, so counts and shares are approximate.", "A shell's centre is the mean energy of the middle 80% of its filled states, over all its element's atoms, and its marks are the means around their 10% and 90% points. Its count includes its share of the bonds, so a formally empty shell has one too.", "What a shell has below the lowest energy that is counted, as in the 2s bands of N, O and F, is left out, so its count can be short.", "Energies are from the valence-band top, and states are counted down to −12 eV. A shell may have gaps between its marks, so its centre is a mean and needn't be a level. Weight in a distant band can pull a mark far out, and the centre too.", "The shares of the highest filled and the lowest empty state are means over any states that are degenerate with them. Those within 0.3 eV can differ, since a flatter band nearby can outweigh that state.", "Most metals' empty p shells aren't projected on, so their neighbours' counts and shares take in part of that weight.", "The d shell of Sc is wide enough to take in part of the neighbours' states, so its weight in the filled states can be too high.", "The remaining notes are on the crystal's structure and ground state.", "The gap of a halide in r²SCAN is typically 25 to 35% too narrow, by our tests."], "values": {"filled_shells": {"Sc 3d": {"electrons_per_atom": 1.0, "centre_eV": -2.01, "lower_mark_eV": -2.9, "upper_mark_eV": -1.0}, "F 2p": {"electrons_per_atom": 5.6, "centre_eV": -1.27, "lower_mark_eV": -2.6, "upper_mark_eV": -0.3}}, "shares_within_0.3_eV_of_the_valence_band_top_percent": {"F 2p": 100}, "shares_within_0.3_eV_of_the_conduction_band_bottom_percent": {"Sc 3d": 98, "F 2p": 2}, "shares_of_the_highest_filled_state_percent": {"F 2p": 100}, "shares_of_the_lowest_empty_state_percent": {"Sc 3d": 100}}, "structure": {"cell": {"a": 4.03}, "sites": [["Sc", "1a", 0, 0, 0], ["F", "3d", 0.5, 0, 0]], "relaxed_in": "r²SCAN", "starting_structure": "a calculated one from the Materials Project"}, "ground_state": {"method": "r²SCAN", "program": "our DFT code", "energy_above_hull_meV_per_atom": 0, "magnetic_order": "none"}, "notes_on_the_results": {"notes": ["The remaining notes are on the crystal's structure and ground state.", "The crystal's relaxation began in space group R32 with 4 atoms in the primitive cell, and ended within 0.03 Å of the higher symmetry of space group Pm-3m."]}, "run_times": {"this_property": ["Our DFT code, r²SCAN single point with density of states (4 atoms, 6×6×6 k-mesh, 14×14×14 k-mesh for the density of states): 4 s on 4 vCPUs (AMD EPYC)."]}}